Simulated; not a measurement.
{"formula": "WSi2", "space_group": "I4/mmm", "property": "vacancy", "of": {"defect": "W vacancy", "charge": 0}, "method": {"name": "r²SCAN supercell, relaxed in a fixed cell", "program": "dft", "known_error": "In 25 pure metals the vacancy's energy was 0.3 eV from the measured one on average and up to 1.1 eV off; no alloy or metallic compound was checked, and of magnetic compounds only two oxides, whose O vacancies were 0.3 and 0.9 eV too high."}, "notes": ["It is in a supercell of 60 atoms that repeats every 10.2 Å.", "In the compound the chemical potential of W is at most its element's, and wherever it is lower, the vacancy costs less by as much.", "The values leave out spin–orbit coupling."], "caution": "The crystal's structure or ground state is in some doubt; see the notes after the results.", "values": {"formation_energy_with_its_atom_put_in_its_element_eV": 3.15, "the_same_with_no_atom_moved_eV": 3.41, "element_as": "bcc W (space group Im-3m)", "change_of_net_moment_muB": 0.0}, "structure": {"cell": {"a": 3.212, "c": 7.803}, "sites": [["W", "2a", 0, 0, 0], ["Si", "4e", 0, 0, 0.3349]], "relaxed_in": "r²SCAN", "starting_structure": "a measured one from the Crystallography Open Database"}, "ground_state": {"method": "r²SCAN", "program": "dft", "energy_above_hull_meV_per_atom": 0, "magnetic_order": "none"}, "notes_on_the_results": {"notes": ["Relaxing moves the nearest atoms: 10 Si by 0.06 Å inwards on average.", "A learned potential (PET-OMat) gave DFT its first guess, and found no other low minimum by pushing the atoms around this vacancy.", "The remaining notes are on the crystal's structure and ground state.", "Learned potentials relaxed some other structures of this formula and put them higher, and DFT didn't calculate them, so one may still be lower."]}, "run_times": {"this_property": ["The learned potential PET-OMat, relaxations of a supercell with a vacancy (59 atoms, 1 defect position): 27 s on 16 vCPUs (AMD EPYC).", "r²SCAN relaxation in a fixed cell, 2 runs (3×3×3 k-mesh, 4 steps): 41 s (60 atoms) and 81 s (59 atoms) on 16 vCPUs (AMD EPYC).", "r²SCAN single point, 5 runs: from 9 s (59 atoms, 3×3×3 k-mesh) to 82 s (59 atoms, 200 k-points) on 16 vCPUs (AMD EPYC), summing to 3.2 min.", "r²SCAN single point (3 atoms, 540 k-points): 1 s on 4 vCPUs (AMD EPYC).", "Together these used 91 vCPU-minutes.", "Its runs, timed or not, include those on the perfect crystal, but not any shared ones behind its element's energy."]}}